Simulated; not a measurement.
{"material": "amorphous SiO₂/largely crystalline HfO₂ with an oxide layer of 75% Tm and 25% Po", "family": "dipole layers between amorphous silica and largely crystalline hafnia", "design": {"dopant": "Po", "codopant": "Tm", "share": 75}, "added_cations_1e14_per_cm2": {"Po": 1.81, "Tm": 5.44}, "method": "Learned potentials made this structure. NEP89 quenched the two films, and PET-MAD relaxed them, and then, with every mass set to 25 u, melted the middle of the stack at 5000 K, held it at 3200 K for 4.5 ps, cooled it to 1400 K in 9 ps and then to 100 K, and relaxed it. r²SCAN in our DFT code at 500 eV (PAW, Γ point, dipole correction) then relaxed it for up to 12 steps, towards 0.12 eV/Å. Atoms tagged 0 stayed where the potentials put them, and those tagged 2 moved as one body. The undoped stacks' and crystalline oxides' values were calculated beforehand in our DFT code, with the same PAW files. A threshold shift is the vacuum step of a blank, which is the same stack with a layer of HfO₂, less this stack's. The learned potential is poor for open 4f shells, so it melted Lu in place of Tm, and only the DFT relaxation tells the two apart. There Tm is trivalent, with its 4f electrons held in the core, so their levels are left out of the gap.", "check_against_measurements": "This method missed its check: for six elements, differences between mean shifts were 0.32 V off, where 0.25 was allowed and predicting no change gives 0.44. That supports a large change's direction, and not its size. The other quantities are unchecked. No measured shift was compared for Po. No measured shift was compared for Tm.", "limits": "There is no silicon channel, gate metal or fixed charge, and the layer was put at the interface by hand. The potentials have no explicit long-range electrostatics. PET-MAD's energies favour large dipoles more than r²SCAN's do, so it probably exaggerates differences between layers. The slab's free faces can set its gap. The melt's height is fixed by an assumed volume for each oxide, which the added thickness mostly repeats.", "note": "This is one small glass. Its step scatters from glass to glass by 0.6 to 1.2 V, depending on the layer, so only the mean of many is a prediction. A state's shares are as our DFT code divides it among the atoms, and another division would give other shares.", "caution": "Some of these results are doubtful; see the notes after them.", "zero_of_the_shifts": "The blank only adds HfO₂ to HfO₂, which should shift nothing, yet its vacuum step lies 0.26 ± 0.05 V from that of the stack with no layer, for an unknown cause. So the zero of these shifts is unsure by about that much, and those from the blank were mostly more negative than the measured ones.", "threshold_shift_of_all_cells_V": {"mean": -0.529, "standard_error": 0.073, "cells": 125, "mean_from_the_stack_with_no_layer": -0.262}, "r2SCAN": {"vacuum_step_hafnia_less_silica_eV": -1.757, "slab_gap_eV": 2.568, "highest_filled_state_shares": {"Si": 0.0, "O": 0.94, "Hf": 0.05, "Tm": 0.0, "Po": 0.0}, "lowest_empty_state_shares": {"Si": 0.01, "O": 0.46, "Hf": 0.03, "Tm": 0.01, "Po": 0.48}, "threshold_shift_V": -0.175, "largest_force_left_eV_per_angstrom": 0.103, "dopants": {"Po": {"effective_coordination_number": 3.94, "oxygen_bond_angstrom": 2.125, "share_of_its_oxygens_on_Si": 0.5, "share_of_its_oxygens_on_Hf": 0.75}, "Tm": {"effective_coordination_number": 4.88, "oxygen_bond_angstrom": 2.179, "share_of_its_oxygens_on_Si": 0.48, "share_of_its_oxygens_on_Hf": 0.67}}, "Si_O_Si_bridges": 39, "oxygens_on_one_Si": 18, "O_O_bonds": 0}, "structure_from_the_learned_potentials": {"cell_angstrom": [10.5, 10.5, 29.0], "elements": "Si O O O O Si Si O O O Si O Si O O Si Si O Si Si O O O O O O O Si O O Si O O O O O O O Si O Si Si O O Si O Si O O O O Si O O O O Si O O O Si O O Si O O Si O O Si Si Si O Hf Hf O O O O O O O O Hf O Hf O O O O O Hf O Hf O Hf O O O O O Hf Hf O O Hf Hf O O O O O Hf Hf O O O O Hf Hf O O O O Hf Hf O O O O Hf Hf O O Hf Hf O Hf Hf O O O Hf O Tm Tm Tm O O O Tm O O O O Po O Tm O Tm O O O Po O", "tags": "000001011011011100101010101100101100001101100101011011011110000110100100221222121111112221212121122121112212111222111122122112111222222112212211111111111111111111111", "positions_angstrom": [[2.89, 8.423, 5.698], [7.888, 6.806, 6.046], [8.286, 2.009, 7.024], [9.665, 8.575, 5.55], [4.387, 8.602, 5.122], [3.652, 9.866, 16.746], [6.776, 9.222, 8.579], [4.156, 3.415, 9.74], [0.525, 4.577, 12.509], [8.072, 8.752, 7.715], [8.787, 8.251, 14.078], [9.803, 3.564, 9.651], [1.938, 3.24, 6.765], [7.29, 10.426, 9.586], [9.999, 8.111, 15.184], [9.213, 5.075, 9.741], [1.843, 8.073, 8.239], [3.144, 2.26, 6.285], [6.456, 1.92, 13.552], [1.388, 6.0, 6.239], [6.051, 1.951, 10.446], [4.971, 0.527, 5.532], [1.025, 6.428, 16.739], [1.742, 9.541, 5.34], [7.952, 5.134, 10.726], [8.966, 5.626, 8.234], [10.386, 6.006, 10.403], [1.036, 3.612, 13.721], [0.643, 9.047, 7.698], [0.4, 2.81, 6.46], [10.493, 2.122, 9.921], [2.182, 4.626, 6.002], [1.67, 9.663, 12.084], [1.647, 2.148, 16.282], [7.006, 9.18, 5.287], [5.868, 2.868, 5.977], [1.496, 6.551, 7.771], [10.315, 5.756, 5.942], [2.276, 8.367, 11.398], [6.083, 8.148, 9.666], [8.16, 8.385, 6.121], [6.717, 0.585, 10.996], [7.094, 1.761, 15.095], [10.125, 0.452, 6.07], [8.85, 5.644, 6.61], [1.569, 2.353, 10.471], [0.329, 9.528, 6.16], [2.002, 8.272, 9.795], [4.987, 1.571, 8.036], [3.904, 8.19, 11.473], [1.648, 7.0, 12.074], [9.874, 1.693, 7.042], [9.76, 1.243, 11.008], [7.373, 1.172, 12.4], [2.157, 7.042, 5.262], [6.123, 7.25, 12.271], [5.486, 8.34, 11.182], [2.302, 4.912, 10.61], [7.351, 8.718, 14.831], [5.635, 9.435, 7.452], [4.702, 1.822, 6.443], [6.578, 3.609, 8.338], [3.113, 8.473, 7.315], [1.092, 5.639, 11.402], [6.599, 3.586, 13.503], [1.97, 3.516, 8.35], [2.544, 3.521, 9.84], [10.328, 1.296, 8.526], [8.047, 4.34, 6.146], [5.465, 2.674, 9.141], [7.188, 3.207, 6.868], [5.518, 9.542, 5.839], [3.493, 2.086, 22.05], [10.492, 0.615, 23.443], [1.732, 7.429, 18.594], [6.988, 2.085, 22.055], [5.237, 4.573, 23.82], [5.243, 7.014, 23.871], [8.957, 5.785, 19.472], [5.244, 9.822, 23.816], [4.96, 1.386, 13.621], [1.888, 8.608, 20.222], [8.698, 8.627, 20.196], [3.627, 10.042, 19.791], [0.638, 4.503, 15.077], [1.677, 2.106, 18.341], [10.489, 4.613, 21.863], [10.487, 7.337, 22.058], [10.498, 9.864, 21.859], [7.379, 9.199, 17.923], [1.745, 9.819, 23.814], [7.255, 10.422, 16.252], [3.49, 4.614, 21.864], [7.121, 4.602, 19.689], [10.49, 2.088, 22.057], [10.394, 4.438, 19.757], [6.709, 1.078, 17.779], [3.491, 7.334, 22.06], [8.738, 4.573, 23.818], [3.777, 0.763, 17.622], [6.995, 7.332, 22.052], [6.636, 3.921, 15.692], [9.703, 5.999, 15.609], [1.666, 3.332, 20.196], [1.745, 1.761, 23.866], [3.493, 0.615, 23.441], [5.184, 2.385, 18.244], [8.736, 7.017, 23.878], [2.624, 3.418, 13.806], [0.085, 8.583, 18.195], [8.7, 3.393, 20.262], [3.497, 9.859, 21.86], [6.991, 5.867, 23.447], [8.739, 3.203, 22.345], [5.169, 0.944, 19.807], [4.87, 2.984, 16.118], [0.213, 2.194, 13.858], [0.119, 3.452, 18.011], [6.99, 0.617, 23.446], [8.74, 8.453, 22.343], [5.274, 8.898, 20.192], [1.738, 4.569, 23.819], [8.744, 9.826, 23.811], [6.442, 6.393, 19.223], [6.96, 10.307, 19.678], [1.74, 8.45, 22.343], [5.304, 3.623, 20.048], [1.846, 0.638, 19.79], [3.326, 6.127, 17.993], [5.238, 1.766, 23.873], [5.24, 3.205, 22.345], [5.244, 8.451, 22.344], [1.734, 7.012, 23.872], [6.991, 9.863, 21.862], [10.486, 5.865, 23.448], [8.025, 7.391, 18.68], [9.178, 0.324, 15.829], [1.741, 3.203, 22.343], [3.488, 5.865, 23.45], [5.105, 9.5, 16.06], [8.738, 1.766, 23.872], [6.992, 4.61, 21.864], [10.391, 10.111, 19.69], [8.464, 6.587, 16.924], [3.413, 1.873, 14.98], [3.317, 4.758, 19.733], [10.019, 2.449, 16.065], [2.495, 10.072, 15.644], [0.189, 0.696, 17.921], [3.17, 8.882, 17.967], [7.273, 5.443, 12.584], [5.814, 9.871, 11.595], [8.731, 0.645, 19.862], [1.381, 5.891, 19.74], [8.644, 4.167, 15.618], [5.303, 7.681, 14.536], [6.686, 3.839, 17.791], [0.404, 9.704, 16.382], [8.674, 6.596, 13.8], [10.492, 0.304, 12.596], [3.435, 6.947, 15.214], [9.15, 9.247, 12.919], [6.069, 5.813, 14.897], [2.687, 5.299, 16.189], [3.348, 3.306, 18.222]]}, "structure_after_r2SCAN": {"cell_angstrom": [10.5, 10.5, 29.0], "elements": "Si O O O O Si Si O O O Si O Si O O Si Si O Si Si O O O O O O O Si O O Si O O O O O O O Si O Si Si O O Si O Si O O O O Si O O O O Si O O O Si O O Si O O Si O O Si Si Si O Hf Hf O O O O O O O O Hf O Hf O O O O O Hf O Hf O Hf O O O O O Hf Hf O O Hf Hf O O O O O Hf Hf O O O O Hf Hf O O O O Hf Hf O O O O Hf Hf O O Hf Hf O Hf Hf O O O Hf O Tm Tm Tm O O O Tm O O O O Po O Tm O Tm O O O Po O", "tags": "000001011011011100101010101100101100001101100101011011011110000110100100221222121111112221212121122121112212111222111122122112111222222112212211111111111111111111111", "positions_angstrom": [[2.89, 8.423, 5.698], [7.888, 6.806, 6.046], [8.286, 2.009, 7.024], [9.665, 8.575, 5.55], [4.387, 8.602, 5.122], [4.006, 9.86, 16.557], [6.776, 9.222, 8.579], [4.191, 3.424, 9.733], [0.65, 4.575, 12.466], [8.072, 8.752, 7.715], [9.033, 8.202, 13.887], [9.903, 3.586, 9.619], [1.938, 3.24, 6.765], [7.319, 10.423, 9.554], [10.31, 8.111, 14.922], [9.273, 5.07, 9.711], [1.843, 8.073, 8.239], [3.144, 2.26, 6.285], [6.708, 1.891, 13.485], [1.388, 6.0, 6.239], [6.058, 1.917, 10.45], [4.971, 0.527, 5.532], [1.373, 6.468, 16.498], [1.742, 9.541, 5.34], [7.985, 5.078, 10.654], [8.966, 5.626, 8.234], [10.404, 6.028, 10.408], [1.27, 3.58, 13.598], [0.643, 9.047, 7.698], [0.4, 2.81, 6.46], [10.561, 2.136, 9.9], [2.182, 4.626, 6.002], [1.773, 9.684, 12.098], [1.89, 2.048, 16.1], [7.006, 9.18, 5.287], [5.868, 2.868, 5.977], [1.496, 6.551, 7.771], [10.315, 5.756, 5.942], [2.333, 8.374, 11.391], [6.104, 8.135, 9.648], [8.16, 8.385, 6.121], [6.785, 0.566, 10.968], [7.426, 1.76, 14.987], [10.125, 0.452, 6.07], [8.85, 5.644, 6.61], [1.632, 2.363, 10.466], [0.329, 9.528, 6.16], [2.033, 8.277, 9.795], [4.987, 1.571, 8.036], [3.962, 8.18, 11.471], [1.697, 7.012, 12.06], [9.874, 1.693, 7.042], [9.834, 1.286, 11.008], [7.566, 1.132, 12.308], [2.157, 7.042, 5.262], [6.199, 7.242, 12.234], [5.533, 8.337, 11.154], [2.355, 4.958, 10.545], [7.638, 8.656, 14.71], [5.635, 9.435, 7.452], [4.702, 1.822, 6.443], [6.578, 3.609, 8.338], [3.113, 8.473, 7.315], [1.15, 5.664, 11.357], [6.79, 3.547, 13.404], [1.97, 3.516, 8.35], [2.584, 3.537, 9.82], [10.328, 1.296, 8.526], [8.047, 4.34, 6.146], [5.487, 2.66, 9.14], [7.188, 3.207, 6.868], [5.518, 9.542, 5.839], [3.83, 2.051, 21.836], [10.829, 0.58, 23.229], [2.062, 7.416, 18.368], [7.325, 2.05, 21.841], [5.575, 4.538, 23.606], [5.58, 6.979, 23.657], [9.284, 5.776, 19.302], [5.581, 9.787, 23.602], [5.248, 1.281, 13.574], [2.237, 8.564, 20.013], [9.05, 8.595, 19.982], [3.952, 10.007, 19.6], [0.978, 4.464, 14.984], [1.978, 2.076, 18.152], [10.826, 4.578, 21.649], [10.824, 7.302, 21.844], [10.835, 9.83, 21.645], [7.767, 9.19, 17.721], [2.082, 9.785, 23.6], [7.579, 10.377, 16.068], [3.827, 4.579, 21.651], [7.461, 4.585, 19.499], [10.828, 2.053, 21.843], [10.726, 4.426, 19.555], [7.03, 1.039, 17.608], [3.828, 7.3, 21.846], [9.076, 4.538, 23.605], [4.102, 0.782, 17.374], [7.332, 7.298, 21.838], [6.938, 3.952, 15.559], [10.041, 5.98, 15.377], [1.993, 3.308, 19.987], [2.082, 1.726, 23.653], [3.83, 0.58, 23.228], [5.507, 2.366, 18.05], [9.074, 6.982, 23.664], [2.851, 3.342, 13.607], [0.423, 8.565, 17.976], [9.039, 3.37, 20.044], [3.834, 9.824, 21.646], [7.328, 5.832, 23.233], [9.076, 3.168, 22.131], [5.462, 0.921, 19.607], [5.17, 3.016, 15.935], [0.399, 2.208, 13.765], [0.453, 3.45, 17.809], [7.327, 0.582, 23.232], [9.077, 8.418, 22.129], [5.614, 8.871, 19.964], [2.075, 4.534, 23.605], [9.082, 9.791, 23.597], [6.769, 6.35, 18.954], [7.276, 10.293, 19.475], [2.077, 8.416, 22.129], [5.634, 3.599, 19.834], [2.169, 0.596, 19.562], [3.676, 6.117, 17.761], [5.576, 1.731, 23.659], [5.577, 3.17, 22.131], [5.581, 8.416, 22.13], [2.072, 6.977, 23.659], [7.328, 9.828, 21.648], [10.823, 5.83, 23.234], [8.364, 7.361, 18.474], [9.509, 0.249, 15.537], [2.078, 3.168, 22.129], [3.825, 5.83, 23.236], [5.476, 9.487, 15.939], [9.076, 1.731, 23.658], [7.329, 4.576, 21.65], [10.686, 10.075, 19.483], [8.865, 6.568, 16.739], [3.67, 1.834, 14.85], [3.65, 4.746, 19.516], [10.26, 2.405, 15.932], [2.878, 10.033, 15.422], [0.443, 0.677, 17.721], [3.5, 8.879, 17.759], [7.411, 5.424, 12.53], [5.909, 9.844, 11.605], [9.043, 0.618, 19.698], [1.707, 5.868, 19.49], [8.946, 4.175, 15.403], [5.589, 7.68, 14.399], [7.045, 3.777, 17.614], [0.76, 9.685, 16.157], [8.913, 6.557, 13.635], [10.539, 0.3, 12.587], [3.734, 6.844, 14.941], [9.248, 9.142, 12.653], [6.384, 5.839, 14.797], [3.0, 5.283, 16.008], [3.649, 3.282, 18.011]]}, "notes_on_the_results": {"known_limit": "Where our DFT code holds a lanthanide's 4f shell in the core, it uses pslibrary's PAW files with an added f projector. That projector was set by agreement with VASP, so a repeat in VASP isn't wholly independent. "}, "run_times": ["melt and quench of 2 cells with the learned potential PET-MAD, 64 runs (165 atoms): 2,279 to 7,648 s each on 4 vCPUs (AMD EPYC, Intel Xeon).", "r²SCAN relaxation in our DFT code, 127 runs (165 atoms): 363 to 1,879 s each on 16 vCPUs (AMD EPYC, Intel Xeon).", "HSE06 single point in our DFT code, 4 runs (165 atoms): 775 to 1,304 s each on 16 vCPUs (AMD EPYC, Intel Xeon)."]}